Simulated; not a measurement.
{"formula": "SbCl4F", "space_group": "I-4", "property": "refractive index and optical absorption", "method": {"name": "r²SCAN+rVV10 by independent particles, moved to HSE06's gap, without excitons, local fields, phonons or spin–orbit coupling", "program": "dft", "known_error": "In our tests on three crystals of molecules or rare-gas atoms the refractive index was 6 to 9% too high, partly because their relaxed cells are denser than the measured ones."}, "notes": ["If p, d or f levels of Sb form a band edge, spin–orbit coupling mixes them, which can brighten a weak or forbidden transition, though not one that parity forbids.", "The onsets rest on HSE06's gap, which is too narrow in such crystals, and leave out excitons, which lower a real edge and so take back much of that error, or reverse it. In our two tests, that gap lay 0.3 and 0.4 eV above the measured edge of absorption."], "caution": "The crystal's structure or ground state is in some doubt; see the notes after the results.", "values": {"refractive_index_at_long_wavelengths": 1.77, "electronic_permittivity": 3.14, "refractive_index_at_589_nm": 1.82, "refractive_index_at_589_nm_by_polarisation": {"across c": 1.78, "along c": 1.91}, "birefringence_at_long_wavelengths": 0.108, "birefringence_at_589_nm": 0.13, "abbe_number": 17, "onset_of_direct_absorption_at_1_per_μm_eV": 3.02, "onset_above_band_gap_eV": 0.23, "onset_of_direct_absorption_at_10_per_μm_eV": 4.29, "direct_absorption_at_589_nm_per_μm": 0, "efficiency_of_an_ideal_solar_cell_0.5_μm_thick_by_direct_absorption_percent": 4.2}, "structure": {"cell": {"a": 12.776, "c": 7.778}, "sites": [["Sb", "8g", 0.0485, 0.2245, 0.0314], ["Cl", "8g", 0.0419, 0.1696, 0.3155], ["Cl", "8g", 0.0373, 0.2303, 0.7349], ["Cl", "8g", 0.0581, 0.6313, 0.0713], ["Cl", "8g", 0.2002, 0.7122, 0.4529], ["F", "8g", 0.0798, 0.8775, 0.01]], "relaxed_in": "r²SCAN+rVV10", "starting_structure": "a calculated one from the Materials Project"}, "ground_state": {"method": "r²SCAN+rVV10", "program": "dft", "energy_above_hull_meV_per_atom": 0, "magnetic_order": "none"}, "notes_on_the_results": {"notes": ["Every transition is moved up by 0.90 eV, which makes the least direct gap 2.83 eV, as in HSE06. The band gap in HSE06 is 2.80 eV, and without phonons nothing is absorbed between the two.", "The transition across r²SCAN+rVV10's least direct gap, at Γ, is weak: its Kane energy 2|p|²/m is 0.03 eV, as a mean over polarisations (0.04 across c and 0.00 along c). That is summed over the 2 transitions within about 0.03 eV of the lowest. The first transition at that point whose mean Kane energy is 1 eV or more lies 3.03 eV higher.", "The polarisations' onsets lie close together: their spread, from where one reaches 1 per μm to where all do, is 0.08 eV.", "Up to 10 eV, the mean ε₂, smoothed by 0.1 eV, has peaks of 1.1 at 4.6 eV, 1.4 at 6.6 eV and 4.6 at 9.2 eV.", "Sunlight (AM1.5G) offers 3.1 mA/cm² above the band gap of 2.80 eV, of which a film 500 nm thick on a mirror, with no reflection at its front, absorbs 1.8. With only the radiative loss of a perfect absorber with that gap, a film's efficiency would be 4.2%.", "The remaining notes are on the crystal's structure and ground state.", "In our tests on crystals of molecules, so narrow a gap in r²SCAN+rVV10 was typically 25 to 40% narrower than HSE06's, which may itself be too narrow."]}, "run_times": {"this_property": ["HSE06 single point with band energies (24 atoms, 3×3×3 k-mesh, bands at 5 k-points): 67 s on 16 vCPUs (AMD EPYC).", "r²SCAN+rVV10 single point with independent-particle optics (24 atoms, 32 k-points, 16-point k-mesh for the optics, 214 bands, k·p interpolation between the k-points): 1.9 min on 4 vCPUs (AMD EPYC).", "r²SCAN+rVV10 single point with independent-particle optics (24 atoms, 32 k-points, 1 k-point for the optics, 43 empty bands): 36 s on 16 vCPUs (AMD EPYC).", "Together these used 35 vCPU-minutes."]}}